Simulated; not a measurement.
{"formula": "Mn3Sn", "space_group": "P6_3/mmc", "property": "plasma frequency and Fermi velocity", "method": {"name": "r²SCAN", "program": "The DFT code and BoltzTraP2 26.3.1", "known_error": "In our tests on 28 metals, its plasma frequencies missed the measured ones by 13% in the median and were mostly too high, most of all in the magnets Fe and FeSn, at 1.7 and 2.6 times the measured."}, "notes": ["BoltzTraP2 interpolated the bands from 360 irreducible k-points. The sums over the Fermi surface are at 300 K, without spin–orbit coupling, averaged over magnetic domains. The plasma frequency is Drude's, unscreened. All electrons are taken to have one mean free path λ, which isn't calculated. Correlations that make electrons heavier are left out.", "These are the figures of the magnetic order that is given, and can change much with that order.", "The remaining notes are on the crystal's structure and ground state.", "A real form can lie above another if it is made at high pressure or temperature. DFT can also misrank two forms, as r²SCAN puts rutile above anatase, and hcp Co above bcc.", "r²SCAN can give a metal moments that are too large, or that the real one lacks, and can choose the wrong order.", "r²SCAN's large moments on Mn made several metals' volumes over 5% too large in our tests."], "caution": "The crystal's structure or ground state is in some doubt; see the notes after the results.", "structure": {"cell": {"a": 5.743, "c": 4.621}, "sites": [["Mn", "6h", 0.8381, 0.6762, 0.25], ["Sn", "2c", "1/3", "2/3", 0.25]], "relaxed_in": "r²SCAN", "starting_structure": "a measured one from the Crystallography Open Database"}, "values": {"plasma_frequency_eV": 1.87, "rms_fermi_velocity_1e5_m_per_s": 1.7, "resistivity_times_mean_free_path_1e-16_ohm_m2": 26.4, "lowest_plasma_frequency_eV": 1.87, "highest_plasma_frequency_eV": 1.88, "resistivity_times_mean_free_path_along_best_axis_1e-16_ohm_m2": 24.8, "resistivity_times_mean_free_path_along_worst_axis_1e-16_ohm_m2": 27.2}, "ground_state": {"method": "r²SCAN", "program": "dft", "energy_above_hull_meV_per_atom": 17, "magnetic_order": "antiferromagnetic"}, "notes_on_the_results": {"notes": ["The plasma frequency is 1.88 eV in the ab plane and 1.87 along c, with a root mean square of 1.87.", "The resistivity times λ is 27.2 × 10⁻¹⁶ Ω m² in the ab plane and 24.8 along c, with a harmonic mean of 26.4.", "The remaining notes are on the crystal's structure and ground state.", "The crystal lies 17 meV per atom above another structure of this formula, one built by analogy with a form of Ni₃Sn, in space group Pm-3m.", "A non-collinear magnetic order, of which none was calculated, is likely to be lower.", "In its magnetic order, a distortion strains the crystal by up to 0.4% and shifts atoms by up to 0.04 Å, which is averaged out in the structure that is given."]}, "run_times": {"this_property": ["r²SCAN single point with band energies, 5 runs (16 atoms, 550 k-points, spin-polarised): from 3.8 min (bands at 60 k-points) to 10 min (bands at 360 k-points) on 16 vCPUs, summing to 34 min.", "BoltzTraP2, band interpolation and Boltzmann transport, 3 runs (16 atoms, 16 bands): from 5 s (60 irreducible k-points) to 5 s (360 irreducible k-points) on 4 vCPUs (AMD EPYC), summing to 15 s.", "Together these used 9.1 vCPU-hours."]}}